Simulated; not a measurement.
{"formula": "WSF4", "space_group": "Pca2_1", "property": "orbital make-up of the electronic states", "method": {"name": "r²SCAN+U+rVV10 (U = 3 eV on W), with Löwdin's projections of the states", "program": "our DFT code", "known_error": "In our tests on eleven compounds of Cr to Ni, VASP's U, which acts on other orbitals than our DFT code's, gave the d states 1 to 9 points more of the valence edge, in one made the lowest empty state another band's, and moved the d states' centre up by up to 0.4 eV and the anion's p down by up to 0.6 in the five where those were compared, while another choice of orbitals often changes a share by 10 to 60% of itself."}, "notes": ["Our DFT code projects the states on free atoms' orbitals, made orthogonal by Löwdin's method, and our own script averages over energy, so counts and shares are approximate.", "A shell's centre is the mean energy of the middle 80% of its filled states, over all its element's atoms, and its marks are the means around their 10% and 90% points. Its count includes its share of the bonds, so a formally empty shell has one too.", "What a shell has below the lowest energy that is counted, as in the 2s bands of N, O and F, is left out, so its count can be short.", "Energies are from the valence-band top, and states are counted down to −12 eV. A shell may have gaps between its marks, so its centre is a mean and needn't be a level. Weight in a distant band can pull a mark far out, and the centre too.", "The U lowers the filled states of the shell that it acts on and raises the empty ones, so these figures depend on its size.", "The shares of the highest filled and the lowest empty state are means over any states that are degenerate with them. Those within 0.3 eV can differ, since a flatter band nearby can outweigh that state.", "The rest of the states lies in shells that aren't named, such as most elements' outer s, or in no orbital, as between the atoms. Most metals' empty p shells aren't projected on, so their neighbours' counts and shares take in part of that weight.", "These states are calculated without spin–orbit coupling, which would split W 5d.", "The remaining notes are on the crystal's structure and ground state.", "In our tests on five chlorides and bromides, the gap in r²SCAN with a U was up to 1.5 eV too narrow. We have tested no fluoride, whose gap may be several eV too narrow.", "With spin–orbit coupling a gap in r²SCAN+U+rVV10 is usually too narrow, so it needn't be nearer the real one than the gap without."], "caution": "The crystal's structure or ground state is in some doubt; see the notes after the results.", "values": {"filled_shells": {"W 5d": {"electrons_per_atom": 3.3, "centre_eV": -4.24, "lower_mark_eV": -7.4, "upper_mark_eV": -0.4}, "S 3p": {"electrons_per_atom": 4.2, "centre_eV": -0.94, "lower_mark_eV": -2.5, "upper_mark_eV": -0.1}, "F 2p": {"electrons_per_atom": 5.5, "centre_eV": -4.06, "lower_mark_eV": -6.0, "upper_mark_eV": -2.6}}, "shares_within_0.3_eV_of_the_valence_band_top_percent": {"S 3p": 62, "W 5d": 19, "F 2p": 17, "the rest": 2}, "shares_within_0.3_eV_of_the_conduction_band_bottom_percent": {"W 5d": 59, "S 3p": 23, "F 2p": 13, "the rest": 5}, "shares_of_the_highest_filled_state_percent": {"S 3p": 60, "W 5d": 19, "F 2p": 18, "the rest": 3}, "shares_of_the_lowest_empty_state_percent": {"W 5d": 58, "S 3p": 25, "F 2p": 11, "the rest": 5}}, "structure": {"cell": {"a": 16.802, "b": 5.161, "c": 9.564}, "sites": [["W", "4a", 0.1241, 0.1512, 0], ["W", "4a", 0.1547, 0.4625, 0.3911], ["S", "4a", 0.0184, 0.026, 0.0934], ["S", "4a", 0.1397, 0.562, 0.6015], ["F", "4a", 0.0629, 0.5899, 0.3104], ["F", "4a", 0.0985, 0.4805, 0.9366], ["F", "4a", 0.1115, 0.1318, 0.3836], ["F", "4a", 0.115, 0.0263, 0.8203], ["F", "4a", 0.1731, 0.3351, 0.1541], ["F", "4a", 0.2128, 0.7325, 0.3174], ["F", "4a", 0.1948, 0.8905, 0.0449], ["F", "4a", 0.2442, 0.2868, 0.898]], "relaxed_in": "r²SCAN+U+rVV10 (U = 3 eV on W)", "starting_structure": "a measured one from the Crystallography Open Database"}, "ground_state": {"method": "r²SCAN+U+rVV10", "program": "our DFT code", "energy_above_hull_meV_per_atom": 45, "magnetic_order": "none"}, "notes_on_the_results": {"notes": ["The remaining notes are on the crystal's structure and ground state.", "Its volume ends 6% smaller and its cell's b ends 6% shorter than in the measured structure from which it began. The calculation leaves out thermal and zero-point expansion.", "The ground state's band edges weren't searched for again with spin–orbit coupling, so its gap with that may be too wide."]}, "run_times": {"this_property": ["Our DFT code, r²SCAN+U+rVV10 single point with density of states (48 atoms, 45 k-points, 264-point k-mesh for the density of states): 6.4 min on 16 vCPUs (AMD EPYC)."]}}